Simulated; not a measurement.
{"formula": "NaTl2SbBr6", "space_group": "P2_1/c", "property": "orbital make-up of the electronic states", "method": {"name": "r²SCAN+rVV10, with Löwdin's projections of the states", "program": "our DFT code", "known_error": "In our tests on 61 crystals, our DFT code and VASP agreed within 0.05 eV on a centre and 1 point on a share nine times in ten, but another choice of orbitals often changes a share by 10 to 60% of itself, and typically moves a centre by 0.1 eV, or by 0.3 for an early metal's d and 0.7 for a metal's p."}, "notes": ["Our DFT code projects the states on free atoms' orbitals, made orthogonal by Löwdin's method, and our own script averages over energy, so counts and shares are approximate.", "A shell's centre is the mean energy of the middle 80% of its filled states, over all its element's atoms, and its marks are the means around their 10% and 90% points. Its count includes its share of the bonds, so a formally empty shell has one too.", "Energies are from the valence-band top, and states are counted down to −17 eV. A shell may have gaps between its marks, so its centre is a mean and needn't be a level. Weight in a distant band can pull a mark far out, and the centre too.", "The shares of the highest filled and the lowest empty state are means over any states that are degenerate with them. Those within 0.3 eV can differ, since a flatter band nearby can outweigh that state.", "The rest of the states lies in shells that aren't named, such as most elements' outer s, or in no orbital, as between the atoms. Most metals' empty p shells aren't projected on, so their neighbours' counts and shares take in part of that weight.", "These states are calculated without spin–orbit coupling, which would split Br 4p, Sb 5p and Tl 6p.", "The remaining notes are on the crystal's structure and ground state.", "Without spin–orbit coupling, the gap in r²SCAN+rVV10 of a halide of Tl or Pb is typically about 10% too narrow.", "With spin–orbit coupling a gap in r²SCAN+rVV10 is usually too narrow, so it needn't be nearer the real one than the gap without."], "values": {"filled_shells": {"Tl 6s": {"electrons_per_atom": 2.0, "centre_eV": -3.46, "lower_mark_eV": -4.7, "upper_mark_eV": -0.6}, "Tl 6p": {"electrons_per_atom": 0.8, "centre_eV": null, "lower_mark_eV": null, "upper_mark_eV": -1.4}, "Sb 5s": {"electrons_per_atom": 2.0, "centre_eV": -7.43, "lower_mark_eV": -11.1, "upper_mark_eV": -0.2}, "Sb 5p": {"electrons_per_atom": 2.1, "centre_eV": null, "lower_mark_eV": null, "upper_mark_eV": -3.1}, "Br 4p": {"electrons_per_atom": 5.4, "centre_eV": -1.84, "lower_mark_eV": -3.9, "upper_mark_eV": -0.7}}, "shares_within_0.3_eV_of_the_valence_band_top_percent": {"Br 4p": 76, "Sb 5s": 17, "Tl 6s": 5, "Tl 6p": 1, "the rest": 1}, "shares_within_0.3_eV_of_the_conduction_band_bottom_percent": {"Sb 5p": 51, "Br 4p": 22, "Tl 6p": 10, "the rest": 16}, "shares_of_the_highest_filled_state_percent": {"Br 4p": 76, "Sb 5s": 16, "Tl 6s": 6, "Tl 6p": 1, "the rest": 1}, "shares_of_the_lowest_empty_state_percent": {"Sb 5p": 49, "Br 4p": 18, "Tl 6p": 10, "the rest": 23}}, "structure": {"cell": {"a": 7.246, "b": 8.114, "c": 12.984, "beta": 122.99}, "sites": [["Na", "2a", 0, 0, 0], ["Tl", "4e", 0.2083, 0.0964, 0.7511], ["Sb", "2d", 0.5, 0, 0.5], ["Br", "4e", 0.128, 0.1785, 0.4518], ["Br", "4e", 0.2827, 0.6953, 0.451], ["Br", "4e", 0.3632, 0.0207, 0.2527]], "relaxed_in": "r²SCAN+rVV10", "starting_structure": "a calculated one from the Alexandria database"}, "ground_state": {"method": "r²SCAN+rVV10", "program": "our DFT code", "energy_above_hull_meV_per_atom": 14, "magnetic_order": "none"}, "notes_on_the_results": {"notes": ["Part of Tl 6p lies far down, among the s bands, which pull its lower mark down to −14.3 eV, and can pull its centre too, which comes out at −4.25 eV, so neither is given as a value.", "Part of Sb 5p lies far down, among the s bands, which pull its lower mark down to −12.5 eV, and can pull its centre too, which comes out at −4.39 eV, so neither is given as a value."]}, "run_times": {"this_property": ["Our DFT code, r²SCAN+rVV10 single point with density of states (20 atoms, 36 k-points, 280-point k-mesh for the density of states): 44 s on 16 vCPUs (Intel Xeon)."]}}